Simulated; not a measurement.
{"series": "Capture at the levels of v_Cd in zinc-blende CdTe", "what_changes": "the charge", "about": "These values are gathered from the members' own records, and the series may have further members that aren't given here. A pair of members is compared in the methods that have both. The methods disagree on it if two put it in opposite orders, each by more than any stated margin, and it's otherwise too close to tell if one is within that margin. Signs are counted likewise. A percentage is null where the mean size is within the margin. Agreement between methods doesn't show that they're right.", "quantities": [{"quantity": "the level above the valence band, in eV", "methods_and_checks": ["DFT, in supercells of 120 to 224 sites, with the screened hybrid HSE06, r²SCAN with 1/ε∞ of exact exchange (DD-r²SCAN), the middle-range hybrid HISS and plain r²SCAN. Each has its own band edges and its own curves, along the line between the two charges' minima. A small v is a vacancy. HSE06's levels passed their lab check, missing 55 measured ones, mostly in Si, Ge and GaN, by 0.13 eV on average (10% of the gap), while HISS's and r²SCAN's failed it. HSE06's differences within a host missed by 0.14 eV, nearly their own mean size, its only three in oxides were about 0.4 eV too shallow, and no gate oxide or silicon nitride was checked."], "members": [{"member": "(0/-1)", "note": "-1 is never the stable charge. Its own record has further notes.", "HSE06": 0.65, "DD-r²SCAN": 0.6, "HISS": 0.77, "r²SCAN": 0.12}, {"member": "(-1/-2)", "note": "-1 is never the stable charge.", "HSE06": 0.44, "DD-r²SCAN": 0.55, "HISS": 0.58}]}, {"quantity": "the mean of the two charges' relaxation energies, in eV", "methods_and_checks": ["DFT, in supercells of 120 to 224 sites, with the screened hybrid HSE06, r²SCAN with 1/ε∞ of exact exchange (DD-r²SCAN), the middle-range hybrid HISS and plain r²SCAN. Each has its own band edges and its own curves, along the line between the two charges' minima. A small v is a vacancy. These missed their lab check: 20 in HSE06, mostly in GaN, were too large by 0.17 eV on average (53% of their mean), as an offset and not a factor, though changes within a host were good to 28%."], "members": [{"member": "(0/-1)", "note": "-1 is never the stable charge. Its own record has further notes. HSE06's, DD-r²SCAN's and r²SCAN's rest on an extended curve. In HISS the relaxation energy of v_Cd(0) is from a calculated point that the curves leave out, where the carrier has partly spread.", "HISS": 1.28}, {"member": "(-1/-2)", "note": "-1 is never the stable charge. HSE06's, DD-r²SCAN's and HISS's rest on an extended curve.", "HSE06": 0.22, "DD-r²SCAN": 0.25, "HISS": 0.34, "r²SCAN": 0.07}]}, {"quantity": "the classical barrier to capturing an electron, in eV, where the level is in the gap and the curves give one under 2.5", "methods_and_checks": ["DFT, in supercells of 120 to 224 sites, with the screened hybrid HSE06, r²SCAN with 1/ε∞ of exact exchange (DD-r²SCAN), the middle-range hybrid HISS and plain r²SCAN. Each has its own band edges and its own curves, along the line between the two charges' minima. A small v is a vacancy. These missed their lab check: half of 16 in HSE06 were 0.12 to 2.3 eV where the measured activation energy is under 0.09, so a high one doesn't show that the real capture is slow."], "members": [{"member": "(0/-1)", "note": "-1 is never the stable charge. Its own record has further notes.", "DD-r²SCAN": 0.05, "r²SCAN": 0.09}, {"member": "(-1/-2)", "note": "-1 is never the stable charge."}]}, {"quantity": "the classical barrier to capturing a hole, in eV, where the level is in the gap and the curves give one under 2.5", "methods_and_checks": ["DFT, in supercells of 120 to 224 sites, with the screened hybrid HSE06, r²SCAN with 1/ε∞ of exact exchange (DD-r²SCAN), the middle-range hybrid HISS and plain r²SCAN. Each has its own band edges and its own curves, along the line between the two charges' minima. A small v is a vacancy. These missed their lab check: half of 16 in HSE06 were 0.12 to 2.3 eV where the measured activation energy is under 0.09, so a high one doesn't show that the real capture is slow."], "members": [{"member": "(0/-1)", "note": "-1 is never the stable charge. Its own record has further notes. HSE06's, DD-r²SCAN's, HISS's and r²SCAN's rest on an extended curve."}, {"member": "(-1/-2)", "note": "-1 is never the stable charge. HSE06's, DD-r²SCAN's, HISS's and r²SCAN's rest on an extended curve."}]}]}